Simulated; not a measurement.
{"formula": "ZrPtSn", "space_group": "F-43m", "property": "piezoelectric response", "method": {"name": "r²SCAN, from the Berry phases and stresses of strained cells, the Born charges and the vibrations at Γ, at 0 K", "program": "dft", "known_error": "In our tests of r²SCAN on three crystals like wurtzite, d₃₃ was 2 to 20% from the measured one, and a soft crystal's coefficients, or those whose electrons' and atoms' parts largely cancel, can be much further off."}, "notes": ["The coefficients are the independent ones of one domain, in Voigt's notation, with x along a and y in the plane of a and b. e is for a held strain, and d for a free crystal. Both change sign in the inverted crystal.", "The values leave out spin–orbit coupling.", "The remaining notes are on the crystal's structure and ground state.", "In an intermetallic compound, boride, carbide or silicide of a transition metal, the gap in r²SCAN can be too wide as well as too narrow.", "With spin–orbit coupling a gap in r²SCAN is usually too narrow, so it needn't be nearer the real one than the gap without."], "caution": "Some of these results are doubtful; see the notes after them.", "structure": {"cell": {"a": 6.378}, "sites": [["Zr", "4a", 0, 0, 0], ["Pt", "4c", 0.25, 0.25, 0.25], ["Sn", "4b", 0.5, 0.5, 0.5]], "relaxed_in": "r²SCAN", "starting_structure": "a calculated one from the Materials Project"}, "values": {"largest_longitudinal_e_C_per_m2": 0.02, "largest_longitudinal_d_pC_per_N": 0.1, "largest_shear_d_pC_per_N": 0.2, "size_of_hydrostatic_d_pC_per_N": 0.0, "largest_longitudinal_g_mV_m_per_N": 0.8, "largest_thickness_coupling_k2_percent": 0.0, "largest_shear_thickness_coupling_k2_percent": 0.0, "largest_clamped_film_e31f_C_per_m2": 0.02, "largest_harvesting_figure_GPa": 0.0, "e_C_per_m2": {"e14": -0.02}, "d_pC_per_N": {"d14": -0.2}, "elastic_constants_GPa": {"C11": 228, "C12": 106, "C44": 77.4}}, "ground_state": {"method": "r²SCAN", "program": "dft", "energy_above_hull_meV_per_atom": 0, "magnetic_order": "none"}, "notes_on_the_results": {"notes": ["The longitudinal e is largest in size along [111], at −0.02 C/m². Of that, −0.05 comes from the electrons with the atoms held, and +0.03 from the atoms' shifts.", "A plate's most nearly longitudinal thickness vibration has a coupling k² of under 0.1%, however the plate is cut. A shear thickness vibration's k² is under 0.1% in any cut.", "In a film that its substrate holds in the plane, the transverse coefficient e₃₁,f, which is the charge on its faces for a stretch in the plane, is up to 0.02 C/m² in size, with the film's normal along (x, y, z) = (0.48, 0.48, 0.73). The harvesting figure e₃₁,f²/ε is under 0.1 GPa.", "In size, the largest longitudinal d is 0.1 pC/N, along [111]. The largest voltage coefficient g of a plate with electrodes on its faces, which is d over the free crystal's permittivity, both along its normal, is 0.8 mV m/N, along [111]. The largest shear coefficient of any cut is 0.2 pC/N in size, with the field along [001], and the shear in the plane normal to the field. The crystal isn't polar, so an equal pressure on all sides gives no polarisation.", "No total e here reaches 0.1 C/m², and two programs' values can differ by 0.02 C/m², so e and the figures that follow from it are rough."]}, "run_times": {"this_property": ["r²SCAN DFPT Γ-point phonons, permittivity and Born charges with their ground state (3 atoms, 6×6×6 k-mesh, further k-points of its own for the field's response): 18 s on 4 vCPUs (AMD EPYC).", "r²SCAN single point with Berry-phase polarisation, 3 runs (3 atoms, 8×8×8 k-mesh): 6 to 9 s each on 4 vCPUs (AMD EPYC), summing to 23 s.", "Together these used 2.7 vCPU-minutes."]}}